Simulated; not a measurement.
{"formula": "LiTlHfF6", "space_group": "P-31c", "property": "Bader charges", "method": {"name": "r²SCAN, with Bader's analysis of the density", "program": "our DFT code", "known_error": "In our tests on over 100 crystals, our DFT code's and VASP's mean charges of an element differed by 0.01 e in the median, and by about 0.3 e at most, in perchlorates, where our DFT code's match a calculation with all the electrons."}, "notes": ["A Bader charge is not an oxidation state: in a salt it's usually smaller, and in an alloy it also counts how the atoms share the space.", "Our own script averages the atoms' charges, and gives any maximum of the density on a bond between two like atoms of a non-metal or metalloid to those atoms.", "The values leave out spin–orbit coupling.", "The remaining notes are on the crystal's structure and ground state.", "The gap of a halide in r²SCAN is typically 25 to 35% too narrow, by our tests.", "With spin–orbit coupling a gap in r²SCAN is usually too narrow, so it needn't be nearer the real one than the gap without."], "structure": {"cell": {"a": 5.395, "c": 12.102}, "sites": [["Li", "2c", "1/3", "2/3", 0.25], ["Tl", "2b", 0, 0, 0], ["Hf", "2d", "2/3", "1/3", 0.25], ["F", "12i", 0.005, 0.3851, 0.6572]], "relaxed_in": "r²SCAN", "starting_structure": "a calculated one from the Alexandria database"}, "values": {"mean_charges_e": {"Li": 0.92, "Tl": 0.93, "Hf": 2.89, "F": -0.79}, "mean_basin_volumes_Å3": {"Li": 3.0, "Tl": 32.1, "Hf": 9.8, "F": 16.7}}, "ground_state": {"method": "r²SCAN", "program": "our DFT code", "energy_above_hull_meV_per_atom": 37, "magnetic_order": "none"}, "notes_on_the_results": {"notes": ["The basins leave out 5% of the cell, where the density is under 0.001 electrons per bohr³."]}, "run_times": {"this_property": ["Our DFT code, r²SCAN single point with Bader charges (18 atoms, 147 k-points): 13 s on 4 vCPUs (AMD EPYC)."]}}